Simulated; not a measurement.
{"step": "AlH(Me-amd)* → Al(Me-amd)* + H*", "abbreviations": {"Me-amd": "N,N'-dimethylacetamidinate, C4H9N2"}, "face": "η₂-CuAl(001)", "about": "Part of a network of reactions for the thermal atomic layer deposition of CuAl on itself. The slab was cut from the crystal at rev-vdW-DF2's lattice (a = 12.064, b = 4.085, c = 6.914 Å), and is 11.3 Å thick, with its lowest 70% of atoms held and Al and Cu outermost. That cell is monoclinic, with β = 124.9°. In rev-vdW-DF2 it had the lowest surface energy of 43 endings of 6 low-index faces that aren't polar, each in its smallest cell, at chemical potentials midway between those of the film's equilibria with its two neighbouring solids. In rev-vdW-DF2's tests of this slab with Cl, CO and an adatom, a finer k-mesh than the energies' moved an energy of adsorption by up to 0.02 eV (1.6%), a wider cell (where the site was the same) by 0.01 eV (1.1%), and more held layers by 0.05 eV (3.6%), where the percentages are of those energies' mean size. The film is taken to be this form of the crystal, though it may grow in another, or be amorphous.", "method": "Plane-wave PAW DFT in our DFT code. rev-vdW-DF2 made the structures and vibrations, from starts that learned potentials proposed, and r²SCAN+rVV10, optB88-vdW and RPBE are single points on those structures. optB88-vdW is close kin to rev-vdW-DF2, so their agreement shows little, and RPBE has no dispersion, so it binds large fragments too weakly. A star marks what is adsorbed. Each fragment is alone in its cell on a clean face, where a film that grows is crowded and rough. Energies are electronic, with no zero-point energy unless they say so. The slab is Al60Cu55, with its lowest 80 atoms held, in a cell of 1.23 nm² by 30 Å, with a dipole correction. Its k-mesh is 2×2 shifted for structures and 3×3 shifted for energies, which are extrapolated from a Gaussian smearing of 0.2 eV. Each energy had a search for lower electronic states. rev-vdW-DF2's also tested for a magnet, and the other methods have spin only where it found one. Wavenumbers are with the slab held still, so by the reduced mass the stretch of a bond to one of its atoms is too low, by up to about half where that atom is much the lighter. Reactants and products are each at their lowest found, and apart, from runs that aren't among those timed here. Atoms count as bonded within 1.22 times the sum of their covalent radii plus 0.1 Å, and hollows of different stacking aren't told apart.", "search": "The learned potential PET-MAD began 18 scans and 40 guesses with the bonds half made, and refined the lowest, which it also tried at 24 other places. Another learned potential climbed from 32 copies of the lowest tops. DFT tried 2 of the lowest paths, and a lower one may exist. Moves between sites and conformers are taken to be faster than the step. One calculator jumped between all these structures, which is the likely cause of any warning on its trajectory's energy.", "known_errors": ["Against 15 barriers of small molecules on Ru, Rh, Ir and NiAl, derived from measurements (three are those of functionals that match molecular beams, one of them RPBE), the mean absolute error was 0.41 eV (46% of the mean size) in rev-vdW-DF2, 0.50 (55%) in r²SCAN+rVV10, 0.35 (39%) in optB88-vdW and 0.16 (18%) in RPBE. On average rev-vdW-DF2 put the 7 from the gas 0.56 eV (77%) too low, the 5 splittings on the surface 0.29 eV (31%) too low and the 3 recombinations 0.28 eV (22%) too high. In rev-vdW-DF2, 29 differences between them of over 0.2 eV (0.87 on average) were 58% off, and 86% had the right sign. So rev-vdW-DF2 missed our pass mark (0.2 eV and 25%, with differences under 50% off and 85% right in sign). RPBE met it. Trends between faces are barely tested. No measured case had a halogen, a precursor or a large ligand, or was on Mo or a silicide.", "In all 26 whole reactions that were checked against tabulated enthalpies (of metal halides, carbonyls and RuO₄), all four methods put the way from the gaseous precursor to the film too far uphill, by a mean 1.6 to 1.9 eV a molecule (47% to 57% of the mean size). Their spread doesn't show this error, and how it's shared among the steps is unknown.", "A random 162 steps were searched again on PET-MAD alone, about three times as hard and from another seed. In rev-vdW-DF2 its top was over 0.1 eV lower (about 14% of a typical barrier) in 24, and that much higher in 11. Only 10 of the lower ones were converged saddles that lead to the products, and those were at most 0.5 eV lower.", "As a test of the program alone, VASP made r²SCAN+rVV10 single points on the same structures for 1099 steps of smaller fragments without spin. Its barriers differed from our DFT code's by a mean 0.004 eV (0.6% of their mean size), and by at most 0.03."], "outcome": "The top is a saddle that was converged on DFT's forces, with a negative curvature along its mode. DFT relaxations from its two sides gave the structures before and after it. Those could stop at 0.05 eV/Å, so either may be a shelf and no true minimum.", "top_above_the_reactants_eV": {"rev-vdW-DF2": 1.37, "r²SCAN+rVV10": 1.34, "optB88-vdW": 1.51, "RPBE": 1.13, "range": "0.38 eV, 28% of their mean size (0.17 eV without RPBE)"}, "reaction_energy_eV": {"rev-vdW-DF2": 0.7, "r²SCAN+rVV10": 0.88, "optB88-vdW": 0.68, "RPBE": 0.78, "range": "0.20 eV, 26% of their mean size (0.20 eV without RPBE)", "signs": "agree"}, "rates": {"about": "By transition-state theory, at kT/h over the highest in free energy of the top and the two sides, with no tunnelling, diffusion or count of equivalent paths. Where two fragments meet, a constant is per site, and is to be multiplied by both coverages. The adsorbate's atoms vibrate harmonically on a rigid slab, with imaginary modes and those under 50 cm⁻¹ raised to that, which understates the entropy of what is loosely bound.", "°C": [200, 300, 400], "forward": {"rev-vdW-DF2_zero_point_change_to_the_top_eV": -0.06, "rev-vdW-DF2_prefactor_over_the_top_at_300_°C_per_s": "4.7e+14", "log10_rate_constant_per_s": {"rev-vdW-DF2": [0.6, 3.2, 5.0], "r²SCAN+rVV10": [0.9, 3.4, 5.1], "optB88-vdW": [-0.9, 1.9, 3.9], "RPBE": [3.2, 5.3, 6.7], "range": [4.1, 3.4, 2.8], "range_without_RPBE": [1.8, 1.5, 1.2]}}, "backward": {"rev-vdW-DF2_zero_point_change_to_the_top_eV": -0.04, "rev-vdW-DF2_prefactor_over_the_top_at_300_°C_per_s": "3.3e+14", "log10_rate_constant_per_s": {"rev-vdW-DF2": [7.7, 8.9, 9.8], "r²SCAN+rVV10": [9.8, 10.7, 11.4], "optB88-vdW": [5.9, 7.5, 8.6], "RPBE": [11.1, 11.7, 12.2], "range": [5.2, 4.2, 3.6], "range_without_RPBE": [3.9, 3.2, 2.8]}}}, "in_rev-vdW-DF2": {"apart": {"AlH(Me-amd)*": "Al to 2 Al and 1 Cu; N to 1 Al (×2); C to 1 Al", "Al(Me-amd)*": "Al to 2 Al and 1 Cu; N to 1 Al (×2); C to 1 Al", "H*": "H to 1 Al"}, "along_the_path": {"before": {"eV_against_the_top_on_the_structures_mesh": -0.35, "parting_Al1–H17_Å": 1.8, "bonded": "Al to 3 Al and 2 Cu; N to 1 Al; H to 1 Cu"}, "top": {"eV_against_the_top_on_the_structures_mesh": 0.0, "parting_Al1–H17_Å": 2.79, "bonded": "Al to 3 Al and 2 Cu; N to 1 Al; H to 1 Cu"}, "after": {"eV_against_the_top_on_the_structures_mesh": -0.01, "parting_Al1–H17_Å": 3.07, "bonded": "Al to 3 Al and 2 Cu; N to 1 Al; H to 1 Al and 1 Cu"}}, "at_the_top": {"bonds_to_the_slab_Å": {"Al1–Cu(s)": [2.49, 2.62], "Al1–Al(s)": [2.52, 2.86, 2.97], "N6–Al(s)": [2.06], "H17–Cu(s)": [1.59]}, "own_bonds_Å": {"Al1–N6": 2.04, "C2–N6": 1.48, "Al1–C7": 2.44, "N6–C7": 1.4, "C7–C8": 1.49, "Al1–N12": 1.96, "C7–N12": 1.32, "N12–C13": 1.46}, "bader_charge_e": -0.38, "bader_charges_e": {"Al1": 1.11, "C2": 0.3, "N6": -1.48, "C7": 0.91, "C8": 0.02, "N12": -1.38, "C13": 0.33}, "work_function_eV": {"clean": 4.09, "with_it": 3.07}, "d_band_centre_of_the_bonded_atoms_when_clean_eV": -3.59, "largest_move_of_a_slab_atom_Å": 0.33, "wavenumbers_cm-1": "363i 60 66 92 101 107 142 153 166 187 214 218 263 280 304 339 452 461 533 559 619 771 929 989 1018 1085 1099 1114 1137 1157 1281 1347 1385 1396 1409 1415 1427 1433 1435 1437 1457 1528 2906 2915 2923 2971 2977 2987 2994 3028 3034", "structure_Å": "Al1 0.00 0.00 1.53; C2 0.60 2.82 2.85; H3 -0.18 3.34 2.27; H4 1.42 3.54 3.03; H5 0.17 2.50 3.81; N6 1.07 1.65 2.07; C7 1.93 0.82 2.79; C8 3.09 1.31 3.59; H9 3.90 0.57 3.58; H10 3.46 2.25 3.19; H11 2.79 1.46 4.65; N12 1.53 -0.43 2.67; C13 2.24 -1.56 3.25; H14 2.30 -1.47 4.34; H15 3.27 -1.65 2.84; H16 1.70 -2.48 2.99; H17 -0.61 -2.72 1.43; Cu(s) 0.21 0.13 -1.08; Al(s) 1.47 2.16 0.12; Cu(s) -0.92 -1.84 0.14; Al(s) 1.60 -1.66 -0.15; Al(s) -2.09 0.59 0.26"}}, "run_times": ["a search for a fragment's poses with the learned potential PET-MAD (132 atoms): 1,132 s on 16 vCPUs (AMD EPYC).", "a search for a step's saddles with the learned potential PET-MAD (132 atoms): 1,751 s on 16 vCPUs (AMD EPYC).", "rev-vdW-DF2 search for a saddle and its ends in our DFT code, with the learned potential PET-MAD choosing the steps (132 atoms): 683 s on 16 vCPUs (AMD EPYC).", "rev-vdW-DF2 relaxation of a slab in our DFT code (115 atoms): 109 s on 16 vCPUs (Intel Xeon).", "rev-vdW-DF2 single point on a slab in our DFT code, with a search for lower electronic states, 3 runs (115 to 132 atoms): 36 to 521 s each on 16 vCPUs (AMD EPYC).", "r²SCAN+rVV10 single point on a slab in our DFT code, with a search for lower electronic states, 2 runs (115 to 132 atoms): 228 to 758 s each on 16 vCPUs (AMD EPYC, Intel Xeon).", "optB88-vdW single point on a slab in our DFT code, with a search for lower electronic states, 2 runs (115 to 132 atoms): 135 to 137 s each on 16 vCPUs (Intel Xeon).", "RPBE single point on a slab in our DFT code, with a search for lower electronic states, 2 runs (115 to 132 atoms): 85 to 101 s each on 16 vCPUs (AMD EPYC, Intel Xeon).", "searches for saddles and their ends with a learned potential, and not DFT (132 atoms): 30 s on one shared H100.", "rev-vdW-DF2 force constants of an adsorbate by finite differences in our DFT code, 3 runs (132 atoms): 865 to 2,370 s each on 16 vCPUs (AMD EPYC, Intel Xeon)."]}